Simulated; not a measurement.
{"formula": "VB4O7", "space_group": "Cmcm", "property": "refractive index and optical absorption", "method": {"name": "r²SCAN+U by independent particles, moved to HSE06's gap, without excitons, local fields, phonons or spin–orbit coupling", "program": "dft", "known_error": "We have no test on magnets, and in our tests on 54 other crystals with direct gaps over 1.2 eV, it missed the refractive index measured below the gap by 3% on average."}, "notes": ["In a magnet one shift for all transitions is crude, and those within an ion's own shell, which colour many such crystals, are missing.", "The onsets share the error of HSE06's gap. In our tests on seven magnetic oxides of Ti or V, HSE06's gap was 0.9 to 2.2 eV wider than the measured one.", "The remaining notes are on the crystal's structure and ground state.", "In our tests on oxides, the gap in r²SCAN with a U missed measured ones by 0.5 eV on average, and was about as often too wide as too narrow.", "r²SCAN+U can choose the wrong magnetic order, or give one to a crystal that really has none."], "values": {"refractive_index_at_long_wavelengths": 1.75, "electronic_permittivity": 3.06, "refractive_index_at_589_nm": 1.76, "refractive_index_at_589_nm_by_polarisation": {"along a": 1.76, "along b": 1.75, "along c": 1.78}, "birefringence_at_long_wavelengths": 0.033, "birefringence_at_589_nm": 0.034, "abbe_number": 78, "onset_of_direct_absorption_at_1_per_μm_eV": 3.83, "onset_above_band_gap_eV": 0.1, "onset_of_direct_absorption_at_10_per_μm_eV": 8.11, "direct_absorption_at_589_nm_per_μm": 0, "efficiency_of_an_ideal_solar_cell_0.5_μm_thick_by_direct_absorption_percent": 0.2}, "structure": {"cell": {"a": 10.969, "b": 6.434, "c": 5.266}, "sites": [["V", "4c", 0, 0.2393, 0.25], ["B", "8e", 0.2056, 0, 0], ["B", "8g", 0.1174, 0.6906, 0.25], ["O", "4c", 0, 0.5801, 0.25], ["O", "8g", 0.2193, 0.5249, 0.25], ["O", "16h", 0.131, 0.1824, 0.5269]], "relaxed_in": "r²SCAN+U (U = 1 eV on V)", "starting_structure": "a calculated one from the Alexandria database"}, "ground_state": {"method": "r²SCAN+U", "program": "dft", "energy_above_hull_meV_per_atom": 45, "magnetic_order": "antiferromagnetic"}, "notes_on_the_results": {"notes": ["Every transition is moved up by 1.19 eV, which makes the least direct gap 3.76 eV, as in HSE06. The band gap in HSE06 is 3.72 eV, and without phonons nothing is absorbed between the two.", "The transition across r²SCAN+U's least direct gap is forbidden or nearly so: its Kane energy 2|p|²/m is under 0.01 eV. No transition at that point up to 3.0 eV higher has a mean Kane energy of 1 eV.", "Some polarisation reaches 1 per μm at 3.80 eV, and at 3.97 eV all of them do, a spread of 0.18 eV. By axis, it is first reached at 3.94 eV along a, 3.89 eV along b and 3.80 eV along c. In between, the strongest absorption falls back to 1.3 per μm, at 3.91 eV.", "Up to 11 eV, the mean ε₂, smoothed by 0.1 eV, has peaks of 0.31 at 6.1 eV and 2.2 at 10.8 eV."]}, "run_times": {"this_property": ["HSE06 single point with band energies (48 atoms, 24 k-points, bands at 3 k-points, spin-polarised): 1.7 min on 16 vCPUs (AMD EPYC).", "r²SCAN+U single point with independent-particle optics (48 atoms, 128 k-points, 32-point k-mesh for the optics, 255 bands, k·p interpolation between the k-points, spin-polarised): 97 s on 16 vCPUs (AMD EPYC).", "r²SCAN+U single point with independent-particle optics (48 atoms, 128 k-points, 1 k-point for the optics, 84 empty bands, spin-polarised): 51 s on 16 vCPUs (AMD EPYC).", "Together these used 66 vCPU-minutes."]}}